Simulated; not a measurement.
{"step": "a step that breaks Ga149–O152 and F268–H269 and forms Ga149–F268 and H267–H269, which the search gave in place of Ga–H + HF → Ga–F + H₂", "site": "a dangling bond on Ga, backed by three N", "place": "0.7 Å into the GaN from interface 1, the Ga face, (0001), of GaN under SiO₂", "stack": "SiO₂ on the polar faces of GaN", "model": "The clean cell has 266 atoms and is 11.5 × 11.5 Å in the plane. It repeats 12 Å of GaN and 13 Å of amorphous SiO₂, with no vacuum. In the plane the GaN has r²SCAN's lattice constant (a = 3.184 Å). The film is one small, fully bonded network of about 2.3 g/cm³, which stands in for the glass. Interface 1 has 12 Ga–O bonds to the film. Interface 2 has seven N–Si and four N–Ga bonds to the film, with four Ga atoms in the film beside it. Both faces' bonding was chosen by counting electrons, to fill every bond and to offset the crystal's polarisation. The cell has one threefold Ga atom and three threefold O atoms. The cell is one of 48 networks that were annealed by switching bonds under a model of springs, with six H atoms on chosen sorts of site. The learned potential PET-MAD relaxed the lowest, and r²SCAN chose among eight for a low energy, a clean gap, a small field in the channel and a usual density. The cell was aged until 47 anneals and pushes with PET-MAD proposed nothing that r²SCAN put 0.01 eV lower. r²SCAN then relaxed its atoms and its period. A real interface has many local structures, and this is only one.", "method": "Plane-wave PAW DFT in our DFT code, with waves that fade out about a cutoff of 510 eV and end at 561, the one k-point (¼, ¼, ¼) and 0.01 eV of Gaussian smearing. A model of springs sketched routes for this step, with its possible partners and the sides from which they meet. A learned potential followed those, and proposed 2 routes. The meta-GGA r²SCAN took a single point at each one's top, and relaxed the ends of each, with all atoms free in a fixed lattice. It ran a climbing-image nudged elastic band of five inner images on 2 of them, and the one with about the lowest top is given, with a preference for the named bonds and for low ends. The screened hybrid HSE06 then relaxed that route's ends and band again. The values in the double range-separated hybrid HISS are single points on HSE06's structures. The values in r²SCAN+rVV10 and the GGA RPBE are single points on r²SCAN's structures. The periodic images of each stage's fitted dipole are removed by this study's own model of layered dielectrics. Every functional's start, top and end were solved with a search for lower electronic states. This is one step at one site of one model, and another mechanism can be lower. The energies have no vibrations, tunnelling or temperature.", "known_errors": "Against 10 measured activation energies of H₂'s reaction with dangling bonds and of the H's loss, with zero-point terms, HSE06 was 0.35 eV off on average (16% of their size). That missed our marks, but beat predicting no change between like cases. The others' mean misses were: HISS 0.36 eV (17%), r²SCAN 0.39 eV (18%). At the Si and Ge of a channel, its barriers counted from H₂ in the gas were on average 0.33 eV too low (21%), and its energies to free an H atom 0.48 eV too high (18%). Some of the measured barriers count from H₂ dissolved in the oxide, which could move that first error by 0.1 eV (6%) either way. Those are all in Si, SiGe, SiC or SiO₂, and no other material's, passivant's or step's energy was checked. In 162 cases drawn at random, a wider search from another seed found a top over 0.1 eV lower in r²SCAN for 11, by up to 1.05 eV (65% of its barrier). In 124 cases, VASP's r²SCAN barrier on the same structures differed by 0.01 eV on average (0.9%). A site alone was relaxed once from the clean stack's structure, with no search for lower forms. ", "notes": ["The path was begun for the named step, so a more direct one between these ends can be much lower.", "In HSE06 and r²SCAN the end's H₂ is stretched, so it is bound to the site and not free.", "In HSE06 and r²SCAN the program warned that an end may lie above its minimum, which would make the barrier from it too low.", "In HSE06 and r²SCAN the top is that of the reactants' approach, and F268–H269 breaks between later images, so no rates are given.", "In HSE06 and r²SCAN the path from the start has to climb at least 0.61 eV out of a well past the top, which is more than its barrier. So no rate is given that way.", "In HSE06 and r²SCAN the path passes a well of at least 0.61 eV, so it is more than one step, and only one of its tops was climbed.", "In HSE06 the path dips at least 0.61 eV under its end on that side of the top, so the barrier from that dip is higher.", "In r²SCAN the path dips at least 0.46 eV under its end on that side of the top, so the barrier from that dip is higher."], "conventions": "The reaction energy is the end's less the start's. Each is this route's own local minimum, with the reactants or the products side by side, and their lowest form can lie well under it. Atoms keep their numbers in the clean stack, but for added ones and the site's own H, which follow those, and z runs across the layers. Each near atom is given in one periodic image, so a bond may cross the cell's edge. An IAO charge is an atom's charge in our DFT code's intrinsic atomic orbitals.", "bonds_in_HSE06": {"broken": ["Ga149–O152", "F268–H269"], "formed": ["Ga149–F268", "H267–H269"]}, "barrier_eV": {"HSE06": 0.3, "HISS": 0.3, "r²SCAN": 0.29, "r²SCAN+rVV10": 0.29, "RPBE": 0.34}, "reverse_barrier_eV": {"HSE06": 0.88, "HISS": 0.98, "r²SCAN": 0.95, "r²SCAN+rVV10": 0.94, "RPBE": 0.84}, "reaction_energy_eV": {"HSE06": -0.57, "HISS": -0.68, "r²SCAN": -0.66, "r²SCAN+rVV10": -0.65, "RPBE": -0.5}, "eV over the neutral passivated site alone and HF in the gas": {"start": {"HSE06": -0.02, "HISS": -0.06, "r²SCAN": -0.22, "r²SCAN+rVV10": -0.38, "RPBE": 0.26}, "top": {"HSE06": 0.28, "HISS": 0.24, "r²SCAN": 0.07, "r²SCAN+rVV10": -0.09, "RPBE": 0.61}, "end": {"HSE06": -0.6, "HISS": -0.75, "r²SCAN": -0.88, "r²SCAN+rVV10": -1.04, "RPBE": -0.23}}, "eV over the neutral passivated site alone and H₂ in the gas": {"start": {"HSE06": 0.43, "HISS": 0.44, "r²SCAN": 0.46, "r²SCAN+rVV10": 0.37, "RPBE": 0.62}, "top": {"HSE06": 0.73, "HISS": 0.74, "r²SCAN": 0.75, "r²SCAN+rVV10": 0.65, "RPBE": 0.96}, "end": {"HSE06": -0.14, "HISS": -0.24, "r²SCAN": -0.2, "r²SCAN+rVV10": -0.29, "RPBE": 0.12}}, "reaction_energy_between_the_separated_parts_eV": {"HSE06": -0.45, "HISS": -0.5, "r²SCAN": -0.68, "r²SCAN+rVV10": -0.75, "RPBE": -0.36}, "agreement_of_the_functionals": {"spread_of_the_barrier": "0.05 eV, or 17% of HSE06's barrier", "all_give_the_reaction_energy_one_sign": true}, "paths": {"HSE06": {"distance_along_it_angstrom": [0.0, 1.22, 2.67, 4.11, 5.61, 7.06, 8.09], "uncorrected_energy_eV": [0.0, 0.17, 0.3, -0.05, -0.78, -1.18, -0.57], "lengths_angstrom": {"Ga141–H267": [1.53, 1.54, 1.54, 1.56, 1.53, 1.55, 1.9], "Ga141–F268": [4.28, 3.97, 3.52, 3.2, 3.1, 3.41, 3.52], "Ga149–O152": [2.09, 2.1, 2.12, 2.33, 2.94, 3.26, 3.24], "Ga149–F268": [4.58, 4.21, 3.36, 2.23, 1.9, 1.77, 1.76], "H267–H269": [2.39, 1.6, 1.48, 1.62, 2.18, 1.62, 0.79], "F268–H269": [0.94, 0.93, 0.93, 0.95, 1.18, 2.38, 2.58]}}, "r²SCAN": {"distance_along_it_angstrom": [0.0, 2.51, 4.48, 5.78, 7.22, 8.69, 10.15], "uncorrected_energy_eV": [0.0, 0.29, -0.35, -1.03, -0.42, -1.11, -0.66], "lengths_angstrom": {"Ga141–H267": [1.52, 1.54, 1.53, 1.52, 1.72, 1.53, 1.88], "Ga141–F268": [4.27, 3.5, 3.19, 3.13, 3.09, 3.19, 3.52], "Ga149–O152": [2.08, 2.11, 2.75, 3.04, 3.28, 3.13, 3.25], "Ga149–F268": [4.57, 3.35, 2.07, 1.83, 1.85, 1.8, 1.76], "H267–H269": [2.37, 1.45, 1.93, 2.12, 0.89, 2.03, 0.79], "F268–H269": [0.94, 0.94, 0.96, 1.42, 1.35, 1.62, 2.59]}}}, "hydrogen's_vibrations_in_r²SCAN": {"moving_atoms_with_all_others_held": ["H267", "H269"], "harmonic_modes_per_cm": {"start": [586, 612, 676, 771, 2117, 3469], "top": [438, 515, 598, 808, 2047, 3490], "end": [357, 438, 648, 872, 1090, 3572]}, "note": "The top's unstable mode needs atoms that are held here, so it isn't among these, and the top's zero-point term keeps a mode too many.", "zero_point_energy_to_add_eV": {"barrier": {"H": -0.021, "D": -0.015}, "reverse_barrier": {"H": 0.057, "D": 0.04}, "reaction_energy": {"H": -0.078, "D": -0.055}}}, "electrons_in_HSE06": {"gap of GaN, eV": 3.21, "start": {"iao_charges": {"H267": -0.1, "F268": -0.51, "H269": 0.45, "Ga141": 0.65}}, "top": {"iao_charges": {"H267": -0.16, "F268": -0.47, "H269": 0.46, "Ga141": 0.69}}, "end": {"iao_charges": {"H267": 0.03, "F268": -0.54, "H269": 0.16, "Ga141": 0.89}}}, "ends_in_HSE06": {"start": [{"atom": "H267", "bonds_angstrom": {"Ga141": 1.53}}, {"atom": "F268", "bonds_angstrom": {"H269": 0.938}}, {"atom": "H269", "bonds_angstrom": {"F268": 0.938}}, {"atom": "Ga141", "bonds_angstrom": {"H267": 1.53, "N125": 1.939, "N123": 1.961, "N126": 1.985}, "bond_angles_degrees": [105.6, 105.7, 107.0, 109.3, 114.1, 114.5]}], "end": [{"atom": "H267", "bonds_angstrom": {"H269": 0.791, "Ga141": 1.898}, "bond_angles_degrees": [87.9]}, {"atom": "F268", "bonds_angstrom": {"Ga149": 1.762}}, {"atom": "H269", "bonds_angstrom": {"H267": 0.791}}, {"atom": "Ga141", "bonds_angstrom": {"N125": 1.891, "N123": 1.892, "H267": 1.898, "N126": 1.914}, "bond_angles_degrees": [103.8, 104.6, 106.3, 111.8, 113.8, 115.3]}]}, "near_atoms_in_HSE06_angstrom": {"start": {"H269": [0.57, -0.97, 1.31], "F268": [-0.26, -0.62, 1.57], "H267": [0.86, -0.35, -0.98], "O152": [-1.69, -1.25, -1.22], "O219": [2.33, 0.76, 0.69], "Ga141": [1.07, -0.29, -2.49], "O154": [0.68, 2.46, -0.6], "Si178": [1.56, 2.19, 0.7], "O259": [1.98, -1.81, 1.06], "O260": [-2.81, -0.41, 0.94], "Si201": [-2.72, -1.71, -0.02], "Ga149": [-1.96, 0.3, -2.59], "Si197": [3.14, -0.63, 0.86], "O223": [0.71, 2.29, 2.06], "N123": [-0.6, -0.77, -3.4], "Ga142": [0.27, 2.74, -2.34], "Ga148": [-1.2, -2.45, -2.66], "N126": [1.55, 1.51, -3.17], "H156": [1.9, -3.36, -0.95], "N135": [-1.51, 2.19, -3.01], "Si198": [1.67, -3.3, 1.68], "O226": [0.16, -3.8, 1.43], "O218": [-0.28, 0.91, 4.1], "N125": [2.4, -1.53, -3.16], "Ga138": [1.89, -3.3, -2.48], "Ga143": [4.09, -1.03, -2.31], "Ga108": [-0.67, -0.77, -5.26], "Ga111": [1.51, 1.5, -5.12], "Ga110": [2.39, -1.52, -5.09], "N96": [1.1, -0.25, -5.83]}, "top, those over 0.1 Å from the start": {"H269": [0.0, 0.0, 0.0], "F268": [-0.54, 0.62, 0.44], "H267": [0.97, -0.49, -1.01], "O154": [0.88, 2.64, -0.66], "O260": [-2.78, -0.51, 1.0], "O223": [0.75, 2.44, 2.05], "O218": [-0.23, 0.89, 4.0]}, "end, those over 0.1 Å from the start": {"H269": [0.27, -0.73, -0.88], "F268": [-1.79, 0.84, -0.87], "H267": [0.87, -0.22, -0.81], "O152": [-1.09, -1.99, -0.85], "O219": [2.3, 0.7, 0.57], "Ga141": [1.01, -0.24, -2.7], "O260": [-2.4, -0.71, 1.16], "Si201": [-2.41, -1.93, 0.09], "Ga149": [-2.02, 0.57, -2.6], "N123": [-0.73, -0.72, -3.28], "N135": [-1.49, 2.36, -3.19]}}, "other_routes_in_r²SCAN": ["Its top lies 0.16 eV over the given one's."], "run_times": ["r²SCAN relaxation in our DFT code (266 atoms): 59 s on 16 vCPUs (AMD EPYC).", "r²SCAN single point with a search for lower states in our DFT code, 5 runs (266 to 268 atoms): 162 to 351 s each on 16 vCPUs (AMD EPYC, AMD EPYC 9755, AMD EPYC 9R45, Intel Xeon).", "sketches of the reaction's routes from a model of springs: 4 s on 2 vCPUs (AMD EPYC).", "searches for saddles and their ends with a learned potential, and not DFT (268 atoms): 64 s on one shared H100.", "r²SCAN single point in our DFT code, 2 runs (268 atoms): 44 to 50 s each on 16 vCPUs (AMD EPYC).", "r²SCAN relaxation of a reaction's end in our DFT code, 10 runs (266 to 268 atoms): 89 to 545 s each on 16 vCPUs (AMD EPYC, Intel Xeon, Intel Xeon 6975P-C).", "r²SCAN elastic band in our DFT code, 2 runs (268 atoms): 671 to 6,183 s each on 16 vCPUs (AMD EPYC, Intel Xeon).", "HSE06 relaxation in our DFT code (266 atoms): 371 s on 16 vCPUs (AMD EPYC).", "HSE06 single point with a search for lower states in our DFT code (266 atoms): 41 s on one H200.", "HSE06 relaxation of a reaction's end in our DFT code, 3 runs (266 to 268 atoms): 304 to 929 s each on 16 vCPUs (AMD EPYC, AMD EPYC 9755).", "HSE06 elastic band in our DFT code (268 atoms): 3,813 s on 32 vCPUs (Intel Xeon).", "HSE06 single point with a search for lower states in our DFT code, 4 runs (266 to 268 atoms): 1,451 to 2,188 s each on 32 vCPUs (AMD EPYC 9755, Intel Xeon).", "HISS single point with a search for lower states in our DFT code, 4 runs (266 to 268 atoms): 1,555 to 1,923 s each on 32 vCPUs (AMD EPYC 9755).", "HISS single point with a search for lower states in our DFT code (266 atoms): 93 s on one H200.", "RPBE single point with a search for lower states in our DFT code, 5 runs (266 to 268 atoms): 104 to 292 s each on 16 vCPUs (AMD EPYC, Intel Xeon, Intel Xeon 6975P-C).", "r²SCAN+rVV10 single point with a search for lower states in our DFT code, 5 runs (266 to 268 atoms): 184 to 318 s each on 16 vCPUs (AMD EPYC, AMD EPYC 9755, Intel Xeon).", "r²SCAN displacements of hydrogen in our DFT code, 3 runs (268 atoms): 483 to 931 s each on 16 vCPUs (AMD EPYC, AMD EPYC 9755)."]}